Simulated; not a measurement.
{"formula": "Fe3Ni", "space_group": "R-3m", "property": "magnetic ground state among collinear orders", "method": {"name": "r²SCAN", "program": "dft", "known_error": "On metals of V to Ni other than oxides and halides in our tests, it told rightly whether a magnet has a net moment or is an antiferromagnet in 82 of 96, made strong magnets' net moments 14% too large on average, and gave moments to 13 of 22 that have no magnetic order. Its competing phases and elements may have used one too. Put on one zero, their energies agreed within 0.13 meV per atom in nine of ten, but about one magnetic run in fifty ended in another state."}, "notes": ["The moments are spins alone, and a site's is that within a sphere whose radius is about 0.4 of its atom's shortest bond.", "Moments that are too large can reverse the polarisation's sign, as they do in iron.", "r²SCAN puts the magnetic metals Cr, Fe and Co too low in energy beside many of their compounds, so one that has been made can seem unstable, most of all where that element is among its competing phases.", "In our tests r²SCAN made most magnetic metals' net moments too large, a few by over half. A weak moment can be several times too large, and even a large one may not be real."], "caution": "Some of these results are doubtful; see the notes after them.", "values": {"magnetic_order": "ferromagnetic", "kind_of_order_is_decided_in_this_method": true, "net_moment_μB_per_formula_unit": 9.06, "magnetisation_T": 2.29, "site_moments_μB": {"Fe": 2.86, "Ni": 0.93}, "spin_polarisation_at_fermi_level_percent": -49, "list_of_orders": [{"order": "parallel spins", "energy_meV_per_magnetic_atom": 0}, {"order": "spins opposed in 28% of the Fe–Fe pairs at 2.47 Å and half at 4.03 Å", "energy_meV_per_magnetic_atom": 169}, {"order": "spins opposed in 2/9 of the Fe–Fe pairs at 2.47 Å and half at 4.03 Å", "energy_meV_per_magnetic_atom": 173}, {"order": "spins opposed in 4/9 of the Fe–Fe pairs at 2.47 Å and half at 4.03 Å", "energy_meV_per_magnetic_atom": 252}, {"order": "spins opposed in all of the Fe–Fe pairs at 2.47 Å and none at 4.03 Å", "energy_meV_per_magnetic_atom": 467}]}, "structure": {"cell": {"a": 8.039, "c": 2.468}, "sites": [["Fe", "9d", 0.5, 0, 0.5], ["Ni", "3b", 0, 0, 0.5]], "relaxed_in": "r²SCAN", "starting_structure": "a calculated one from the Alexandria database"}, "ground_state": {"method": "r²SCAN", "program": "dft", "energy_above_hull_meV_per_atom": 20}, "notes_on_the_results": {"notes": ["By their coarse meshes of k-points, the list's energies can be several meV off.", "The polarisation is averaged over about 0.1 eV, and is negative since it favours the minority spin.", "This is the lowest state found from 11 collinear starts. The list's distances and energies, per Fe or Ni atom, are from rougher runs with fewer k-points, on the structure relaxed from parallel spins. With the two compared states relaxed and with the full k-points, the best other state lies 161 meV per Fe or Ni atom higher. The list leaves out further states, from +286 up."]}}